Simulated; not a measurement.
{"material": "amorphous In₈₀Zn₁₁Al₉ oxide", "family": "amorphous oxide semiconductors", "design": {"base": "In", "second": "Al", "second_percent": 9, "third": "Zn", "third_percent": 11, "fourth": null, "fourth_percent": 0}, "nominal_atomic_percent": {"Al": 3.68, "In": 32.72, "O": 59.1, "Zn": 4.5}, "method": "One cell of this glass, which learned potentials quenched from the melt and DFT then relaxed. One cell's values scatter about the glass's. Springs kept the hot anions from pairing. So fast a quench leaves more disorder than a real glass has, and the composition may really crystallise or unmix. VASP then calculated the cells in r²SCAN+rVV10 at one k-point, without spin. A cell counts as relaxed if no force is over 0.15 eV/Å. A learned potential proposes how the ions follow a strain or a field, and directions in which it slides are pinned. That can leave one cell's modulus a fifth too high. The moduli are Voigt's averages, an upper bound. Neighbours are counted within 1.32 times the cation's usual distance to its three nearest anions, and their means are over the cations. The mean bond length averages each kind of bond's median. The formation energy is from the elements' crystals and molecules, whose runs had their own cutoff and k-meshes, with no correction. The electrons' responses are plain r²SCAN's. The spectrum is of independent electrons on a finer mesh, with the empty bands raised by HSE06's shift. Tauc's line is fitted where α is 30,000 to 200,000 per cm, and no gap is given where it ends well below the cells' lowest transitions. The index is at 633 nm, from ε∞ in a finite field, with that spectrum's dispersion.", "check_against_measurements": {"summary": "Against measurements on dense films and bulk glasses of oxides and oxynitrides, this method's mean error, and its root-mean-square error in a change, were: density 1% low and 5% (45 cases); Young's modulus 18% low and 21% (29 cases); index 1% high and 3% (34 cases); dielectric constant κ 3% low and 37% (76 cases); Tauc gap 13% low and 23% (31 cases, and 1 with no value). Over amorphous materials of all sorts, they were 1% high and 2% for 50 bond lengths, and 1% high and 13% for 53 coordination numbers. No formation energy or thermal conductivity was compared.", "properties": {"density": {"bar": "met", "least_change_taken_as_resolved": "12%"}, "Young's modulus": {"bar": "missed, with an error in a change of 21% (23% among films), against a bar of 11% and 64% for predicting no change", "least_change_taken_as_resolved": "26%"}, "refractive index": {"bar": "missed, with an error in a change of 4.1% among films, against a bar of 3.5% and 19% for predicting no change", "least_change_taken_as_resolved": "7%"}, "dielectric constant κ": {"bar": "missed, with an error in a change of 37% (45% among films), against a bar of 15% and 90% for predicting no change", "least_change_taken_as_resolved": "57%"}, "mean bond length": {"bar": "missed, with an error in a change of 2.7% among films, against a bar of 2% and 22% for predicting no change", "least_change_taken_as_resolved": "4%"}, "mean coordination number": {"bar": "missed, with an error in a change of 13% (15% among films), against a bar of 10% and 69% for predicting no change", "least_change_taken_as_resolved": "17%"}}}, "atoms_in_the_cell": {"Al": 4, "In": 32, "O": 59, "Zn": 5}, "density_g_per_cm3": 6.425, "youngs_modulus_gpa": 98.689, "mean_coordination": 5.268, "mean_bond_length_angstrom": 2.104, "formation_energy_ev_per_atom": -1.891, "bulk_modulus_gpa": 100.32, "shear_modulus_gpa": 36.933, "failures": [], "structure_from_the_learned_potential": {"cubic_cell_side_angstrom": 10.962, "positions_angstrom": {"Al": [[7.337, 7.9, 4.389], [9.807, 9.623, 2.88], [3.911, 1.566, 2.653], [1.727, 9.817, 9.704]], "In": [[2.35, 6.132, 5.641], [7.546, 0.534, 8.537], [5.949, 4.662, 3.516], [10.59, 4.303, 0.202], [5.301, 7.689, 2.188], [3.408, 0.645, 7.451], [8.879, 5.451, 2.595], [3.727, 8.16, 8.367], [6.489, 2.272, 5.644], [7.085, 2.775, 0.669], [9.97, 4.27, 6.057], [3.98, 9.461, 4.912], [6.319, 10.889, 2.897], [10.187, 6.751, 8.311], [1.403, 6.864, 2.563], [1.086, 9.058, 6.546], [2.172, 9.625, 1.667], [1.407, 4.027, 8.188], [8.235, 3.661, 8.635], [0.893, 1.16, 5.092], [2.43, 1.848, 10.698], [5.631, 6.0, 9.93], [10.558, 8.241, 0.422], [4.951, 10.787, 10.872], [6.1, 5.771, 6.713], [10.823, 1.174, 8.267], [1.47, 3.514, 2.699], [8.906, 10.747, 5.474], [9.154, 2.148, 3.14], [7.554, 8.758, 10.863], [4.939, 3.081, 9.024], [3.435, 3.243, 5.371]], "O": [[5.374, 4.135, 0.02], [8.964, 9.352, 1.367], [0.454, 5.491, 9.625], [3.428, 9.486, 10.078], [7.994, 2.138, 7.114], [5.978, 8.947, 3.975], [4.143, 1.192, 9.502], [4.778, 2.204, 6.871], [10.326, 6.332, 1.454], [7.542, 1.02, 4.265], [6.829, 4.315, 5.358], [10.266, 2.594, 4.887], [2.279, 10.579, 5.734], [3.026, 7.971, 6.304], [4.099, 5.11, 6.223], [5.965, 9.554, 1.316], [3.614, 6.377, 9.506], [1.669, 7.794, 0.593], [3.151, 2.841, 1.53], [0.395, 2.296, 10.732], [3.161, 0.375, 1.239], [0.733, 5.446, 6.849], [6.255, 4.605, 8.426], [8.595, 4.084, 10.65], [3.33, 8.395, 2.952], [9.242, 7.861, 9.845], [8.87, 8.832, 4.208], [2.264, 1.83, 3.701], [9.57, 5.588, 4.51], [1.894, 5.178, 1.324], [10.422, 3.651, 2.224], [10.442, 3.155, 7.988], [4.439, 0.209, 3.756], [0.384, 8.917, 2.534], [6.516, 10.019, 9.594], [10.7, 0.018, 6.508], [2.89, 3.557, 9.469], [6.828, 2.167, 9.614], [1.996, 2.341, 6.694], [4.883, 2.817, 3.884], [10.232, 8.117, 6.738], [10.149, 0.194, 3.697], [4.6, 9.875, 7.076], [0.624, 10.217, 0.074], [5.571, 1.395, 1.511], [9.395, 0.34, 9.425], [7.162, 6.617, 3.194], [8.84, 5.34, 7.507], [5.717, 7.367, 8.252], [1.417, 8.518, 8.57], [7.064, 7.439, 6.006], [2.135, 4.57, 4.306], [7.466, 10.354, 6.807], [8.58, 1.312, 1.338], [6.463, 7.084, 0.458], [1.715, 0.395, 8.802], [7.61, 3.763, 2.538], [4.537, 5.768, 2.536], [1.039, 7.34, 4.535]], "Zn": [[3.862, 4.587, 1.149], [10.121, 7.271, 5.061], [2.067, 6.212, 10.514], [10.066, 0.76, 0.229], [6.429, 8.87, 7.286]]}}, "structure_relaxed_by_dft": {"cubic_cell_side_angstrom": 10.931, "positions_angstrom": {"Al": [[7.31, 7.886, 4.363], [9.793, 9.608, 2.863], [3.911, 1.564, 2.648], [1.706, 9.767, 9.661]], "In": [[2.35, 6.126, 5.641], [7.509, 0.536, 8.506], [5.924, 4.657, 3.53], [10.568, 4.287, 0.192], [5.28, 7.665, 2.174], [3.398, 0.642, 7.434], [8.841, 5.426, 2.563], [3.749, 8.141, 8.338], [6.473, 2.246, 5.631], [7.051, 2.766, 0.679], [9.883, 4.254, 6.044], [3.98, 9.438, 4.902], [6.326, 10.861, 2.88], [10.172, 6.758, 8.275], [1.423, 6.833, 2.588], [1.077, 9.027, 6.508], [2.179, 9.585, 1.657], [1.387, 4.027, 8.167], [8.209, 3.66, 8.63], [0.886, 1.163, 5.091], [2.405, 1.835, 10.674], [5.63, 5.971, 9.903], [10.536, 8.193, 0.421], [4.933, 10.76, 10.84], [6.141, 5.749, 6.695], [10.782, 1.181, 8.287], [1.453, 3.506, 2.7], [8.899, 10.687, 5.474], [9.12, 2.142, 3.141], [7.532, 8.741, 10.815], [4.912, 3.069, 9.001], [3.424, 3.239, 5.351]], "O": [[5.36, 4.118, 0.025], [8.949, 9.349, 1.345], [0.442, 5.491, 9.596], [3.411, 9.449, 10.043], [7.989, 2.144, 7.092], [5.947, 8.922, 3.962], [4.117, 1.19, 9.481], [4.765, 2.198, 6.857], [10.305, 6.315, 1.46], [7.539, 1.005, 4.258], [6.865, 4.284, 5.344], [10.257, 2.606, 4.865], [2.274, 10.55, 5.705], [3.045, 7.952, 6.295], [4.136, 5.112, 6.148], [5.951, 9.528, 1.307], [3.616, 6.348, 9.452], [1.686, 7.761, 0.602], [3.125, 2.826, 1.529], [0.362, 2.261, 10.644], [3.149, 0.373, 1.247], [0.718, 5.448, 6.826], [6.233, 4.576, 8.399], [8.559, 4.089, 10.645], [3.325, 8.353, 2.955], [9.208, 7.833, 9.813], [8.836, 8.82, 4.175], [2.279, 1.847, 3.724], [9.564, 5.558, 4.469], [1.868, 5.153, 1.306], [10.386, 3.614, 2.199], [10.39, 3.162, 7.974], [4.447, 0.214, 3.753], [0.396, 8.888, 2.531], [6.476, 9.985, 9.549], [10.675, 0.031, 6.511], [2.866, 3.551, 9.453], [6.803, 2.154, 9.597], [1.985, 2.354, 6.688], [4.88, 2.809, 3.874], [10.158, 8.142, 6.712], [10.153, 0.204, 3.689], [4.596, 9.859, 7.066], [0.615, 10.18, 0.067], [5.545, 1.395, 1.507], [9.348, 0.28, 9.393], [7.131, 6.594, 3.179], [8.787, 5.356, 7.494], [5.739, 7.338, 8.239], [1.384, 8.459, 8.538], [7.077, 7.422, 5.983], [2.138, 4.603, 4.269], [7.409, 10.357, 6.763], [8.524, 1.285, 1.351], [6.448, 7.064, 0.459], [1.708, 0.371, 8.761], [7.578, 3.741, 2.543], [4.508, 5.751, 2.533], [1.033, 7.365, 4.561]], "Zn": [[3.841, 4.573, 1.141], [10.068, 7.245, 5.053], [2.079, 6.19, 10.475], [9.996, 0.698, 0.241], [6.436, 8.845, 7.274]]}}, "run_times": ["melt and quench on the learned potential PET-MAD-S 1.6 (with VASP's single points, to correct its pressure), 3 runs (98 to 100 atoms): 2,210 to 5,138 s each on 16 vCPUs (AMD EPYC, Intel Xeon).", "r²SCAN+rVV10 relaxation in VASP, 6 runs (98 to 100 atoms): 918 to 6,679 s each on 16 vCPUs (AMD EPYC, Intel Xeon).", "r²SCAN response to a field in VASP, 4 runs (98 to 100 atoms): 1,003 to 4,039 s each on 16 vCPUs (AMD EPYC, Intel Xeon).", "r²SCAN+rVV10 force constants in VASP, 4 runs (98 to 100 atoms): 1,594 to 9,686 s each on 16 vCPUs (AMD EPYC, Intel Xeon).", "r²SCAN+rVV10 elastic constants in VASP, 5 runs (98 to 100 atoms): 1,662 to 7,794 s each on 16 vCPUs (AMD EPYC, Intel Xeon).", "HSE06 levels in VASP, 4 runs (98 to 100 atoms): 177 to 357 s each on 16 vCPUs (AMD EPYC, Intel Xeon).", "r²SCAN optical spectrum in VASP, 4 runs (98 to 100 atoms): 1,256 to 2,318 s each on 16 vCPUs (AMD EPYC, Intel Xeon).", "melt and quench on the learned potential PET-MAD-S 1.6, 3 runs (98 to 100 atoms): 2,531 to 3,169 s each on 16 vCPUs (AMD EPYC).", "r²SCAN response to a field in VASP (again, by damped steps, as the Born charges had missed their sum rule) (98 atoms): 2,156 s on 16 vCPUs (Intel Xeon).", "r²SCAN+rVV10 elastic constants in VASP, with no result: 3,608 s on 16 vCPUs (AMD EPYC)."]}